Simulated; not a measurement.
{"fragment": "CH", "formula": "CH", "face": "tetragonal WSi₂(112)", "about": "Part of a network of reactions for the thermal atomic layer deposition of WSi2 on itself. The slab was cut from the crystal at rev-vdW-DF2's lattice (a = 3.226, c = 7.858 Å), and is 8.4 Å thick, with its lowest 57% of atoms held and Si outermost. In rev-vdW-DF2 it had the lowest surface energy of 19 endings of 9 low-index faces that aren't polar, each in its smallest cell, at chemical potentials midway between those of the film's equilibria with its two neighbouring solids. In rev-vdW-DF2's tests of this slab with Cl, CO and an adatom, a finer k-mesh than the energies' moved an energy of adsorption by up to 0.005 eV (0.3%), a wider cell (where the site was the same) by 0.04 eV (2.4%), and more held layers by 0.09 eV (5.5%), where the percentages are of those energies' mean size. Its outer atoms shift off their symmetric places, in patterns that lie within 0.02 eV a cell of one another. The film is taken to be this form of the crystal, though it may grow in another, or be amorphous.", "method": "Plane-wave PAW DFT. rev-vdW-DF2 made the structures and vibrations, from starts that learned potentials proposed, and r²SCAN+rVV10, optB88-vdW and RPBE are single points on those structures. optB88-vdW is close kin to rev-vdW-DF2, so their agreement shows little, and RPBE has no dispersion, so it binds large fragments too weakly. A star marks what is adsorbed. Each fragment is alone in its cell on a clean face, where a film that grows is crowded and rough. Energies are electronic, with no zero-point energy unless they say so. The slab is W24Si60, with its lowest 48 atoms held, in a cell of 1.24 nm² by 22.5 Å, with a dipole correction. Its k-mesh is 2×2 shifted for structures and 3×3 for energies, which are extrapolated from a Gaussian smearing of 0.2 eV. Each energy had a search for lower electronic states. rev-vdW-DF2's also tested for a magnet, and the other methods have spin only where it found one. Free molecules and solids were relaxed in rev-vdW-DF2 too, in cells and meshes of their own, and each method has one cutoff for them and the slab. Atoms count as bonded within 1.22 times the sum of their covalent radii plus 0.1 Å, and hollows of different stacking aren't told apart. Wavenumbers are with the slab held still, so by the reduced mass the stretch of a bond to one of its atoms is too low, by up to about half where that atom is much the lighter.", "search": "The learned potential PET-MAD relaxed 32 starts, which were made by docking it at random sites. It then tried 16 changes to the lowest. Another learned potential relaxed 48 more starts. DFT relaxed 2 of the proposed structures.", "known_errors": ["Against 9 binding energies of H, O and small molecules on Ru, Rh and Ir, derived from measurements, the mean absolute error was 0.33 eV (29% of the mean size) in rev-vdW-DF2, 0.49 (43%) in r²SCAN+rVV10, 0.33 (29%) in optB88-vdW and 0.29 (25%) in RPBE. In rev-vdW-DF2, all of them were too strong. RPBE's error is mostly that of NH₃ and two alkanes, which it binds too weakly or not at all. In rev-vdW-DF2, 7 differences between them of over 0.2 eV (0.61 on average) were 25% off, and 100% had the right sign. So rev-vdW-DF2 missed our pass mark (0.2 eV and 25%, with differences under 50% off and 85% right in sign). Trends between faces are barely tested. No measured case had a halogen, a precursor or a large ligand, or was on Mo or a compound.", "A random 75 early fragments were searched again, about three times as hard and from another seed. In rev-vdW-DF2 that found a state over 0.1 eV lower (3% of a mean formation energy) in 6 of them, by at most 0.8 eV. The larger ones among them had had about 50 to 65 starts on PET-MAD, where later ones have 112."], "formation_energy_eV": {"reaction": "CH4(g) → CH* + 1.5 H2(g)", "rev-vdW-DF2": 0.76, "r²SCAN+rVV10": 0.81, "optB88-vdW": 0.75, "RPBE": 1.14, "range": "0.39 eV, 45% of their mean size (0.06 eV without RPBE)", "signs": "agree"}, "in_rev-vdW-DF2": {"bonded": "C to 2 Si and 1 W", "bonds_to_the_slab_Å": {"C1–Si(s)": [1.82, 1.85], "C1–W(s)": [2.29]}, "own_bonds_Å": {"C1–H2": 1.09}, "bader_charge_e": -1.68, "bader_charges_e": {"C1": -1.74, "H2": 0.07}, "work_function_eV": {"clean": 4.63, "with_it": 4.48}, "d_band_centre_of_the_bonded_atoms_when_clean_eV": -0.31, "largest_move_of_a_slab_atom_Å": 0.51, "wavenumbers_cm-1": "346 579 663 689 868 3049", "poses_and_their_eV_above_it_on_the_structures_mesh": [["C to 2 Si and 1 W", 0.0], ["C to 3 Si", 1.01]], "structure_Å": "C1 0.00 0.00 0.57; H2 -0.35 -0.26 1.57; W(s) -0.06 -1.46 -1.19; Si(s) -1.05 1.05 -0.49; Si(s) 1.79 0.08 0.10"}, "doubts": ["Some of these results are doubtful; see the notes after them."], "notes_on_the_results": {"doubts": ["It moves distant atoms of the slab by up to 0.43 Å, so its energy may include a change of the face itself."]}, "run_times": ["a search for a fragment's poses with the learned potential PET-MAD (86 atoms): 126 s on 16 vCPUs (AMD EPYC).", "relaxations with a learned potential, and not DFT (86 atoms): 7 s on one shared H100.", "rev-vdW-DF2 relaxation of a slab, 3 runs (84 to 86 atoms): 26 to 87 s each on 16 vCPUs (AMD EPYC).", "rev-vdW-DF2 single point on a slab, with a search for lower electronic states, 3 runs (84 to 86 atoms): 18 to 311 s each on 16 vCPUs (AMD EPYC).", "r²SCAN+rVV10 single point on a slab, with a search for lower electronic states, 2 runs (84 to 86 atoms): 68 to 150 s each on 16 vCPUs (AMD EPYC).", "optB88-vdW single point on a slab, with a search for lower electronic states, 2 runs (84 to 86 atoms): 23 to 43 s each on 16 vCPUs (AMD EPYC).", "RPBE single point on a slab, with a search for lower electronic states, 2 runs (84 to 86 atoms): 18 to 36 s each on 16 vCPUs (AMD EPYC).", "rev-vdW-DF2 force constants of an adsorbate by finite differences in the DFT code (86 atoms): 188 s on 16 vCPUs (AMD EPYC)."]}